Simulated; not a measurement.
{"formula": "La2O3", "space_group": "Ia-3", "property": "a dopant's or impurity's charge states, levels and formation energy", "of": {"defect": "Hf on La's site", "site": ["La", "8a", 0, 0, 0]}, "series": ["Guests on La's site in La2O3 (Ia-3)", "Hf on La's site in different crystals"], "results": {"r²SCAN": {"method": {"name": "r²SCAN supercell at one k-point, searched from several starting structures in PBEsol, corrected for its size, and set against HSE06's band edges, with the energies of the states that are stable or nearly so from a larger supercell of 160 atoms", "program": "VASP 6.6.1 for the supercells and the alignment of the band edges, and our DFT code for the host's permittivities, gap in HSE06 and competing phases, with our own scripts for the search, the relaxations and the size correction", "known_error": "As it's run here, against 33 measured levels of 4d and 5d metals on a site (21 in Si or Ge), this method was 0.18 eV off on average, or 14% of the gap (35% at worst), and mostly too high, where guessing mid-gap is 26% off. Any that it didn't find in the gap (5) count as at its edge. That passed our mark. As it's run here, 16 levels of single donors were 0.12 eV from measured ones on average, or 39% of their mean depth. It gave no value for 4 more, which may be the harder ones. The tests of the method as it's run here weren't blind: the calculation, and our rules for which values count, were refined after results on those cases had been seen, though nothing was fitted to them. With earlier builds and no larger supercell, a blind test missed our pass mark on 20 donors, whose depths were 0.15 eV from measured ones on average (75% of the mean depth). Formation energies were checked only for 8 interstitial 3d metals in Si, and were 0.43 eV (16%) from measured ones on average, and mostly too low.", "formation_energies": "They are VASP's, all raised by 0.08 eV, which is our DFT code's difference from it on single points at a charge of +1, each with its own elements. That is because VASP's PAW files here are lighter."}, "values": {"host_band_gap_in_HSE06_eV": 4.92, "stable_charges": [1, 0], "further_charges_may_be_stable": true, "transition_levels": [{"charges": "+1/0", "above_valence_band_eV": null, "below_conduction_band_eV": null}], "formation_energy_with_fermi_level_at_valence_band_top_eV": {"+1": -3.45, "0": null, "-1": 6.63}, "formation_energy_with_fermi_level_in_mid_gap_eV": -0.99, "growth_for_these_energies": {"favours_the_defect": "most", "chemical_potentials_from_elements_at_0_K_eV": {"Hf": -0.01, "La": -0.21}, "in_equilibrium_with": ["solid Hf₆O (structure by analogy)", "solid La₂Hf₂O₇ from the Materials Project"]}}, "bader_charges": {"method": "Bader's partition of r²SCAN's density in our DFT code, on VASP's structures and spins, in units of e. They are usually much smaller than formal charges.", "by_the_cell's_charge": {"+1": {"guest": 2.7, "atom_that_it_replaces": 2.11, "nearest_neighbours": [{"element": "O", "count": 6, "mean_charge": -1.41, "in_the_perfect_crystal": -1.4}]}}}, "second_code": {"method": "Our DFT code repeated the stable states in r²SCAN as single points on VASP's structures and spins, with its own PAW files and its own energies of the elements. It then searched each for a lower electronic state, with the spin free and the atoms held. The structures, the band edges, any change in a larger supercell and any hydrogen-like estimate are taken from the first calculation, so those aren't checked.", "formation_energy_from_the_elements_in_mid_gap": {"VASP_eV": -0.87, "dft_eV": -0.79, "difference_as_percent": 9.6}, "search_by_charge": {"+1": "It found no state more than 0.05 eV lower."}}}, "HSE06": {"method": {"name": "HSE06 supercell at one k-point, with the atoms relaxed from where r²SCAN left them after a search in PBEsol, and corrected for its size, with r²SCAN's changes of energy in a larger supercell of 160 atoms", "program": "Our DFT code, after the semilocal runs in VASP 6.6.1, with our own scripts for the search, the relaxations and the size correction", "known_error": "As it's run here, against 33 measured levels of 4d and 5d metals on a site (21 in Si or Ge), this method was 0.12 eV off on average, or 10% of the gap (32% at worst), and mostly too high, where guessing mid-gap is 26% off. Any that it didn't find in the gap (6) count as at its edge. That passed our mark. As it's run here, 19 levels of single donors were 0.10 eV from measured ones on average, or 32% of their mean depth. It gave no value for 1 more, which may be the harder ones. The tests of the method as it's run here weren't blind: the calculation, and our rules for which values count, were refined after results on those cases had been seen, though nothing was fitted to them. With an earlier build of VASP, no larger supercell and the atoms held, a blind test missed our pass mark on 20 donors, whose depths were 0.13 eV from measured ones on average (59% of the mean depth)."}, "values": {"host_band_gap_eV": 4.94, "stable_charges": [1, 0], "transition_levels": [{"charges": "+1/0", "above_valence_band_eV": 4.43, "below_conduction_band_eV": 0.51, "doubt": "One of its states may have a widely spread carrier, so it is less sure"}]}}, "DD-RSH-CAM": {"method": {"name": "DD-RSH-CAM supercell at one k-point, with the atoms relaxed from where r²SCAN left them after a search in PBEsol, and corrected for its size, with r²SCAN's changes of energy in a larger supercell of 160 atoms", "program": "Our DFT code, after the semilocal runs in VASP 6.6.1, with our own scripts for the search, the relaxations and the size correction", "known_error": "As it's run here, against 31 measured levels of 4d and 5d metals on a site (21 in Si or Ge), this method was 0.17 eV off on average, or 13% of the gap (32% at worst), and mostly too high, where guessing mid-gap is 25% off. Any that it didn't find in the gap (6) count as at its edge. That passed our mark. It gave no value for 2 more. As it's run here, 20 levels of single donors were 0.15 eV from measured ones on average, or 50% of their mean depth, and mostly too deep. The tests of the method as it's run here weren't blind: the calculation, and our rules for which values count, were refined after results on those cases had been seen, though nothing was fitted to them. With an earlier build of VASP, no larger supercell and the atoms held, a blind test missed our pass mark on 17 donors, whose depths were 0.19 eV from measured ones on average (79% of the mean depth)."}, "values": {"host_band_gap_eV": 6.22, "stable_charges": [1, 0], "transition_levels": [{"charges": "+1/0", "above_valence_band_eV": 5.33, "below_conduction_band_eV": 0.89, "doubt": "One of its states may have a widely spread carrier, so it is less sure"}]}}}, "agreement": "The functionals r²SCAN, HSE06 and DD-RSH-CAM agree that this defect can turn positive (a donor level), and that it is stable at a charge of +1 and 0. A level counts here however deep it is, and needn't dope the crystal. Further charges may be stable in r²SCAN. The one level that can be compared is (+1/0): HSE06 and DD-RSH-CAM put it 90% and 86% of the way up their gaps, and differ by 4% of the gap. Levels that aren't settled in r²SCAN are left out of this comparison, and may differ more. These results aren't independent: the hybrids start from r²SCAN's structures and spins, or from each other's, and try no other charge, and r²SCAN takes HSE06's band edges.", "formation_energy_from_the_elements_in_mid_gap": {"about": "The guest comes from its element at 0 K, and any atom that it replaces returns to its own, so no compound limits their chemical potentials. The Fermi level is in the middle of HSE06's gap, and each method has its own lowest charge there. The elements have r²SCAN's structures and magnetic orders in each method, but for weak moments and moves worth under 0.05 eV, and any change that r²SCAN found in a larger supercell is added in each. Unless it's noted otherwise, the r²SCAN and rev-vdW-DF2 values are VASP's, shifted by our DFT code's difference from it on single points in r²SCAN. The HSE06 value comes from the same code and supercells as its levels, with no dispersion forces. The rev-vdW-DF2 value comes from single points in VASP on r²SCAN's structures and spins, at each charge within 0.5 eV of the lowest in r²SCAN. HSE06's and rev-vdW-DF2's formation energies haven't been checked against measurements. HSE06's value rests on elemental Hf and La, and a hybrid is poorly suited to a metal with partly filled d bands.", "r²SCAN": {"program": "VASP, shifted towards our DFT code", "charge": 1, "energy_eV": -0.79}, "HSE06": {"program": "our DFT code", "charge": 1, "energy_eV": -0.71, "by_charge_with_fermi_level_at_valence_band_top_eV": {"+1": -3.19, "0": 1.25}}, "rev-vdW-DF2": {"program": "VASP, shifted towards our DFT code", "charge": 1, "energy_eV": -0.5}, "agreement": {"on_the_sign": "they agree", "spread_eV": 0.29, "spread_as_percent_of_the_mean_size": 44}}, "explaining_quantities": {"about": "These are for the first supercell, and the charges that came out stable, except those whose energy is only an estimate. Each functional relaxes from the last one's structure, and stops once it's predicted to gain under 8 meV more (16 in r²SCAN, after its first step), so distances may be a few hundredths of an Å off its own minimum, or still the last one's. One k-point can split bonds that should be equal, by as much as 6% for a soft centre in a narrow gap, and so a splitting of that size doesn't show a real distortion. A guest's move off its site may be false too. Orbitals are Kohn–Sham ones at the supercell's one k-point, which misses the band edges, and count from that functional's own valence-band top with no correction for the cell's charge, so they aren't transition levels. The nearest atoms needn't all be bonded.", "host_band_edges_on_r²SCAN's_structure_with_the_mean_potentials_aligned": {"r²SCAN": {"valence_band_top_eV": 0.0, "conduction_band_bottom_eV": 3.9}, "HSE06": {"valence_band_top_eV": -0.68, "conduction_band_bottom_eV": 4.25}}, "host_static_permittivity_in_r²SCAN_principal_values": [17.3, 17.3, 17.3], "r²SCAN": {"moments_and_shares": "within VASP's atomic spheres", "nearest_atoms_of_the_replaced_atom_Å": {"O": [2.45, 2.45, 2.45, 2.45, 2.45, 2.45]}, "by_charge": {"+1": {"nearest_atoms_Å": {"O": [2.14, 2.14, 2.14, 2.14, 2.14, 2.14]}, "guest_off_its_site_Å": 0.0, "largest_move_of_a_host_atom_Å": 0.34, "the_cell's_moment_μB": 0, "highest_filled_orbital": {"eV": -0.1, "percent_on_the_guest": 0}, "lowest_empty_orbital": {"eV": 4.0, "percent_on_the_guest": 1}}}}, "HSE06": {"moments_and_shares": "Hirshfeld's and Voronoi's, in our DFT code", "nearest_atoms_of_the_replaced_atom_Å": {"O": [2.45, 2.45, 2.45, 2.45, 2.45, 2.45]}, "by_charge": {"+1": {"nearest_atoms_Å": {"O": [2.16, 2.16, 2.16, 2.16, 2.16, 2.16]}, "guest_off_its_site_Å": 0.0, "largest_move_of_a_host_atom_Å": 0.32, "the_cell's_moment_μB": 0, "highest_filled_orbital": {"eV": -0.1, "percent_on_the_guest": 0}, "lowest_empty_orbital": {"eV": 5.09, "percent_on_the_guest": 0}}, "0": {"nearest_atoms_Å": {"O": [2.11, 2.15, 2.15, 2.16, 2.16, 2.17]}, "guest_off_its_site_Å": 0.01, "largest_move_of_a_host_atom_Å": 0.39, "the_cell's_moment_μB": 1, "moment_on_the_guest_μB": 0.0, "highest_filled_orbital": {"eV": 3.86, "percent_on_the_guest": 0}, "lowest_empty_orbital": {"eV": 5.08, "percent_on_the_guest": 0}}}}, "DD-RSH-CAM": {"moments_and_shares": "Hirshfeld's and Voronoi's, in our DFT code", "nearest_atoms_of_the_replaced_atom_Å": {"O": [2.45, 2.45, 2.45, 2.45, 2.45, 2.45]}, "by_charge": {"+1": {"nearest_atoms_Å": {"O": [2.15, 2.15, 2.15, 2.15, 2.15, 2.15]}, "guest_off_its_site_Å": 0.0, "largest_move_of_a_host_atom_Å": 0.33, "the_cell's_moment_μB": 0, "highest_filled_orbital": {"eV": -0.11, "percent_on_the_guest": 0}, "lowest_empty_orbital": {"eV": 6.37, "percent_on_the_guest": 0}}, "0": {"nearest_atoms_Å": {"O": [2.11, 2.14, 2.15, 2.15, 2.16, 2.16]}, "guest_off_its_site_Å": 0.01, "largest_move_of_a_host_atom_Å": 0.4, "the_cell's_moment_μB": 1, "moment_on_the_guest_μB": 0.0, "highest_filled_orbital": {"eV": 4.34, "percent_on_the_guest": 0}, "lowest_empty_orbital": {"eV": 6.37, "percent_on_the_guest": 0}}}}}, "structure": {"host": {"relaxed_in": "r²SCAN", "relaxed_by": "our DFT code", "cell": {"a": 11.379}, "sites": [["La", "8a", 0, 0, 0], ["La", "24d", 0.2789, 0, 0.25], ["O", "48e", 0.102, 0.1393, 0.6285]], "starting_structure": "a calculated one from the Materials Project"}, "defect_in_r²SCAN": {"supercell_vectors_Å": [[0.0, 0.0, -11.379], [0.0, 11.379, 0.0], [11.379, 0.0, 0.0]], "the_16_nearest_atoms_from_the_guest_by_charge_Å": {"+1": [["O", 1.4, 1.35, -0.9], ["O", -0.91, 1.4, 1.35], ["O", -1.35, 0.9, -1.4], ["O", 1.34, -0.91, 1.4], ["O", -1.4, -1.35, 0.9], ["O", 0.9, -1.4, -1.35], ["La", 2.78, -2.44, -0.04], ["La", 2.44, 0.03, -2.79], ["La", 0.03, -2.79, 2.44], ["La", -2.8, 2.44, 0.04], ["La", -0.04, 2.79, -2.45], ["La", -2.45, -0.04, 2.79], ["La", 3.15, 0.05, 2.82], ["La", 2.82, 3.15, 0.05], ["La", 0.05, 2.82, 3.15], ["La", -3.16, -0.05, -2.82]]}}}, "notes": {"on all the methods": ["Charges from +1 to −1 were calculated, in a supercell of 80 atoms whose images lie 11.4 Å apart. There, at one mean-value k-point, away from Γ, VASP relaxed 50 defect structures with PBEsol, and then, with r²SCAN, the best at each charge that the defect held. A relaxation stops, often at its first step in the second functional, once it is predicted to gain under 4 meV more in the first or 8 meV in the second (16 after its first step), and that gain is counted. One that runs out of steps may have up to 50 meV left. The size correction (after Kumagai and Oba) uses a static permittivity of 17.3. Of the structures in PBEsol, 20 began from random distortions on the reported site, at charges of +1, 0 and −1, and twelve of these came to no usable end. Where PBEsol left other forms near the best there, the lowest few were relaxed in r²SCAN too. Last, four in PBEsol began from the best structure of a nearby charge. That stage found no clearly lower state that is counted. Each of two sites of La had its own search through the charges. The numbers here are for the site La1, on which the defect costs least in PBEsol at a charge of +1.", "The levels on the other site are only for information, and are from r²SCAN's energies in the first supercell, counted from HSE06's valence-band top. On La2 it costs 0.06 eV more in mid-gap, and has (+2/+1) at 0.58 eV; (+1/−1) unsettled at 4.82 eV. So a lower state on another site may have been missed.", "Only the nearest neighbours are listed, so longer bonds may be left out.", "An element's sites are numbered in the order in which the structure lists them.", "Every value leaves out spin–orbit coupling, which in r²SCAN hardly changes the host's gap. It is strong in the 5d shell of Hf, so any level or spin that involves that shell is less sure.", "The host was relaxed with its symmetry kept. On a coarser k-mesh that both codes took, VASP's gap with the supercell's PAW files differs from our DFT code's in HSE06 by +0.018 eV (+0.4%), and in DD-RSH-CAM by −0.001 eV (+0.0%).", "DD-RSH-CAM's share of exact exchange comes from the electronic permittivity in r²SCAN, and wasn't made self-consistent. Fitted to the screening in the random-phase approximation on r²SCAN's bands, its inverse range is 1.35 Å⁻¹.", "The search can still miss a lower structure. In 91 settled defects of a random sample, twelve further random starting structures at each charge that they held lowered the least energy at some Fermi level by over 0.1 eV in 11, in r²SCAN's first supercell. The median of those falls was 0.4 eV (17% of the gap), and the largest 1.9 eV. Counting unstable charges too, 27 of 424 states fell by over 0.1 eV. This record's values include no such further random structures.", "To scale any error here, 0.1 eV is 2% of this crystal's gap in HSE06. The tests and other runs of ours that the methods' notes cite mostly used earlier builds of the programs."], "on r²SCAN": ["Aligned by the mean electrostatic potential, HSE06's valence-band top lies 0.67 eV below r²SCAN's, and its conduction-band bottom 0.35 eV above r²SCAN's, whose gap is 3.90 eV with the supercell's settings. Unless it is said below, a deep level stays put while those edges move, so its depth changes by that edge's shift.", "With r²SCAN, VASP also relaxed the states that are stable or nearly so in a larger supercell, of 160 atoms whose images lie 16.1 Å apart, and corrected them likewise. That changed their energies by −0.01 eV at +1. One more state was run in that cell, but at a charge of −1, a carrier that was held in the first cell didn't stay localised there by our test, which can be too strict, so its energy is less sure. The results include those changes, while the structures are the first cell's. Any other charge takes the change of the nearest one that was repeated. Counting from the valence-band top, the first cell alone gave (+1/0) not settled.", "The level (+1/0) isn't settled: at a charge of 0, the search for a trapped electron found, as its lowest, one that has at most a quarter of its orbital on any one atom, and whose depth this method can't give. Such a carrier can still be a small polaron that one atom shares with its neighbours. By r²SCAN or r²SCAN+rVV10, with the self-interaction taken out, most that we examined had over two thirds of their orbital on seven atoms. It isn't known whether the defect can turn negative.", "At a charge of +1, it has 6 O at 2.14 Å, where La had 6 O at 2.45 Å.", "At a charge of −1 it or the atoms near it can rearrange, but the best such structure that was found misses being stable by 0.26 eV where it comes nearest: it has 3 O at 2.03 Å, where La had 6 O at 2.45 Å (of which 3 O are now 2.70 Å away), and lies 0.5 Å off the site.", "Where Hf has a partly filled d or f shell, its levels are less sure, since r²SCAN misplaces such a shell. Much of the conduction-band bottom lies on La, whose 4f levels r²SCAN misplaces, so the defect's levels are less sure than usual. At a charge of −1 the extra electrons spread widely from each of the search's usual starting structures that settled in PBEsol, whose conduction band lies too low. So three distorted starting structures were relaxed again at a k-point where that band lies 0.29 eV higher. The lowest structure that kept those electrons localised was relaxed in r²SCAN at the usual k-point, and kept them there too.", "These further numbers aren't settled. A state at a charge of 0 isn't counted, since a carrier might trap itself more deeply. If it is counted, then by r²SCAN's own states, at +1, 0 and −1, (+1/0) lies 0.61 eV below the conduction-band bottom. At a charge of 0 the search for a trapped electron found one that is bound by 0.69 eV, but only 20% of it lies on its leading atom. The distortion that traps the electron costs 0.87 eV, so that its light would peak at 3.36 eV.", "These numbers aren't settled, and are only for information. With the Fermi level at the valence-band top, the formation energy came out at 1.44 eV or less at a charge of 0. A bound isn't a run's energy, but that of the next charge with a weakly bound carrier added.", "O₂ is taken as no richer than at 1000 K and 1 bar, and all else is at 0 K. With the Fermi level less than 3.45 eV above the valence-band top its energy is below zero, so it would form until it had pushed the Fermi level back.", "HSE06 often makes so wide a gap too narrow, by a few tenths of an eV or, in the widest, by over 2 eV, so levels may lie further from one edge or both than is given, and one just inside the true gap may be missed. The edges' error also passes into the formation energies of charged states, and of those with a shallow or localised carrier.", "The chemical potentials rest on energies at 0 K in r²SCAN, by our DFT code, of the elements, the host and any competing phases, each relaxed within its symmetry and searched for lower magnetic states in small cells. Those phases were picked from lists of known and predicted crystals by earlier calculations and learned potentials' estimates, so one may have been missed. Unmeasured cells that seem to be only the host with a little of the guest weren't counted.", "The potentials depend on a compound of which our lists have no measured structure. If it isn't really so stable, the defect would usually cost less."], "on HSE06": ["Our DFT code then relaxed the perfect cell and three of the defect's structures in HSE06, on the same lattice. The perfect cell's atoms moved by up to 0.01 Å, which gained 0.01 eV, and the defect's structures were given the same moves beforehand. The valence-band top and the gap of 4.94 eV are HSE06's by our DFT code for the crystal's own cell, whose atoms were relaxed likewise, but on a k-mesh and with its symmetry kept. That widened the gap by 0.02 eV.", "A carrier that is widely spread in r²SCAN isn't shown to be localised in the hybrid. Such an electron's level is less sure, and for interstitial 3d metals in Si has come out too shallow.", "At each structure's end our DFT code searched for a lower electronic state, with the net spin free. The atoms were held in that search, so it can miss a state that is lower only once they have moved. For the states that count it found none more than 0.03 eV lower.", "With r²SCAN, VASP also relaxed the states that are stable or nearly so in a larger supercell, of 160 atoms whose images lie 16.1 Å apart, and corrected them likewise. That changed their energies by −0.01 eV at +1. One more state was run in that cell, but at a charge of −1, a carrier that was held in the first cell didn't stay localised there by our test, which can be too strict, so its energy is less sure. HSE06 wasn't run in that cell, and its energies at those charges are given the same changes. Any other charge takes the change of the nearest one that was repeated.", "As the Fermi level rises through the gap, the defect's charge goes from +1 to 0. (+1/0) lies 4.43 eV above the valence-band top and 0.51 eV below the conduction-band bottom. No negative state was found to be stable in the gap.", "Counting from the valence-band top, the study from r²SCAN's energies, in HSE06's gap of 4.92 eV on r²SCAN's structure, has (+1/0) not settled.", "At a charge of +1, it has 6 O at 2.16 Å, where La had 6 O at 2.45 Å. At a charge of 0, with one unpaired electron and 77% of the atoms' spin on four La, it has 6 O at 2.11 to 2.17 Å, where La had 6 O at 2.45 Å.", "At a charge of −1 it can rearrange, but the best such structure that was found misses being stable by 0.73 eV where it comes nearest: it has 3 O at 2.05 Å, where La had 6 O at 2.45 Å (of which 3 O are now 2.72 Å away), and lies 0.5 Å off the site.", "The defect's own relaxation in HSE06 gained 0.03 eV at +1, 0.02 eV at 0 and 0.03 eV at −1. At a charge of 0 the hybrid started from a structure that may spread the electron too far in so polar a crystal, so its level may be deeper.", "The following capture's numbers are only for information, and aren't settled, since a carrier has a wide orbital, which so small a cell confines. At a charge of 0 the defect can capture a hole from the valence-band top, which frees 4.43 eV. The atoms then move, by 3.0 amu^½ Å in mass-weighted distance, and give 0.90 eV to phonons, so the emission peaks at 3.53 eV. Of that relaxation, 0.26 eV is the correction for the cell's size, mostly for the ions' polarisation beyond it. The motion and its forces are only those within the cell. By the forces that set off that motion, the phonons' mean energy is 47 meV, and so the Huang–Rhys factor is 19. That makes the band 0.48 eV wide at half its height in the cold, and 0.57 eV at 300 K. The two states' parabolas cross 3.5 eV up, which is the classical barrier to capture without light. Any error in HSE06's gap passes into these energies.", "Where Hf has a partly filled d or f shell, its levels are less sure, since its starting structures and spins come from semilocal functionals, and a hybrid too can misplace such a shell. Much of the conduction-band bottom lies on La, whose 4f levels r²SCAN misplaces, so the defect's levels are less sure than usual. At a charge of −1 the extra electrons spread widely from each of the search's usual starting structures that settled in PBEsol, whose conduction band lies too low. So three distorted starting structures were relaxed again at a k-point where that band lies 0.29 eV higher. The lowest structure that kept those electrons localised was relaxed in r²SCAN at the usual k-point, and kept them there too.", "HSE06 often makes so wide a gap too narrow, by a few tenths of an eV or, in the widest, by over 2 eV, so levels may lie further from one edge or both than is given, and one just inside the true gap may be missed."], "on DD-RSH-CAM": ["Our DFT code then relaxed the perfect cell and three of the defect's structures in DD-RSH-CAM, on the same lattice. The perfect cell's atoms moved by up to 0.01 Å, which gained 0.02 eV, and the defect's structures were given the same moves beforehand. The valence-band top and the gap of 6.22 eV are DD-RSH-CAM's by our DFT code for the crystal's own cell, whose atoms were relaxed likewise, but on a k-mesh and with its symmetry kept. That widened the gap by 0.03 eV. DD-RSH-CAM's share of exact exchange falls from 100% at short range to 25% at long range, which is the inverse of the crystal's electronic permittivity, and is half way between at 0.4 Å.", "A carrier that is widely spread in r²SCAN isn't shown to be localised in the hybrid. Such an electron's level is less sure, and for interstitial 3d metals in Si has come out too shallow.", "At each structure's end our DFT code searched for a lower electronic state, with the net spin free. The atoms were held in that search, so it can miss a state that is lower only once they have moved. For the states that count it found none more than 0.03 eV lower.", "With r²SCAN, VASP also relaxed the states that are stable or nearly so in a larger supercell, of 160 atoms whose images lie 16.1 Å apart, and corrected them likewise. That changed their energies by −0.01 eV at +1. One more state was run in that cell, but at a charge of −1, a carrier that was held in the first cell didn't stay localised there by our test, which can be too strict, so its energy is less sure. DD-RSH-CAM wasn't run in that cell, and its energies at those charges are given the same changes. Any other charge takes the change of the nearest one that was repeated.", "As the Fermi level rises through the gap, the defect's charge goes from +1 to 0. (+1/0) lies 5.33 eV above the valence-band top and 0.89 eV below the conduction-band bottom. No negative state was found to be stable in the gap (though the crossing (0/−1) lies only 0.45 eV inside the conduction band).", "Counting from the valence-band top, the study from r²SCAN's energies, in HSE06's gap of 4.9 eV, has (+1/0) not settled.", "At a charge of +1, it has 6 O at 2.15 Å, where La had 6 O at 2.45 Å. At a charge of 0, with one unpaired electron and 76% of the atoms' spin on four La, it has 6 O at 2.11 to 2.16 Å, where La had 6 O at 2.45 Å.", "At a charge of −1 it can rearrange, but the best such structure that was found misses being stable by 0.45 eV where it comes nearest: it has 3 O at 2.04 Å, where La had 6 O at 2.45 Å (of which 3 O are now 2.75 Å away), and lies 0.5 Å off the site.", "The defect's own relaxation in DD-RSH-CAM gained 0.02 eV at +1, 0.02 eV at 0 and 0.05 eV at −1. At a charge of 0 the hybrid started from a structure that may spread the electron too far in so polar a crystal, so its level may be deeper.", "The following capture's numbers are only for information, and aren't settled, since a carrier has a wide orbital, which so small a cell confines. At a charge of 0 the defect can capture a hole from the valence-band top, which frees 5.33 eV. The atoms then move, by 3.0 amu^½ Å in mass-weighted distance, and give 0.96 eV to phonons, so the emission peaks at 4.37 eV. Of that relaxation, 0.26 eV is the correction for the cell's size, mostly for the ions' polarisation beyond it. The motion and its forces are only those within the cell. By the forces that set off that motion, the phonons' mean energy is 48 meV, and so the Huang–Rhys factor is 20. That makes the band 0.51 eV wide at half its height in the cold, and 0.59 eV at 300 K. The two states' parabolas cross 5.0 eV up, which is the classical barrier to capture without light. Any error in DD-RSH-CAM's gap passes into these energies.", "Where Hf has a partly filled d or f shell, its levels are less sure, since its starting structures and spins come from semilocal functionals, and a hybrid too can misplace such a shell. Much of the conduction-band bottom lies on La, whose 4f levels r²SCAN misplaces, so the defect's levels are less sure than usual. At a charge of −1 the extra electrons spread widely from each of the search's usual starting structures that settled in PBEsol, whose conduction band lies too low. So three distorted starting structures were relaxed again at a k-point where that band lies 0.29 eV higher. The lowest structure that kept those electrons localised was relaxed in r²SCAN at the usual k-point, and kept them there too.", "In our tests on oxides of Zn, Cd or main-group metals, DD-RSH-CAM's gap was usually wider than the measured one, in nine of them by 0.7 eV on average. So this gap may be too wide, and levels may lie nearer one edge or both than is given."]}, "run_times": ["HSE06 single point, with a search for lower states, in our DFT code (80 atoms): 20 s on one H100.", "HSE06 relaxation, with a search for lower states, in our DFT code (80 atoms): 20 s on one H100.", "HSE06 band edges of the host in our DFT code (40 atoms): 65 s on 16 vCPUs (Intel Xeon).", "HSE06 relaxation of the host's own cell in our DFT code (40 atoms): 213 s on 8 vCPUs (Intel Xeon).", "HSE06 band edges of the host in our DFT code (40 atoms): 107 s on 8 vCPUs (AMD EPYC).", "HSE06 relaxation, with a search for lower states, in our DFT code, 3 runs (80 atoms): 643 to 3,184 s each on 8 vCPUs (Intel Xeon).", "DD-RSH-CAM single point, with a search for lower states, in our DFT code, 2 runs (80 atoms): 868 to 1,246 s each on 8 vCPUs (AMD EPYC, Intel Xeon).", "DD-RSH-CAM relaxation, with a search for lower states, in our DFT code, 4 runs (80 atoms): 792 to 5,833 s each on 8 vCPUs (AMD EPYC, Intel Xeon).", "DD-RSH-CAM band edges of the host in our DFT code (40 atoms): 56 s on 16 vCPUs (AMD EPYC).", "DD-RSH-CAM relaxation of the host's own cell in our DFT code (40 atoms): 200 s on 8 vCPUs (AMD EPYC).", "DD-RSH-CAM band edges of the host in our DFT code (40 atoms): 292 s on 8 vCPUs (Intel Xeon).", "HSE06 single point, with a search for lower states, in our DFT code (80 atoms): 621 s on 8 vCPUs (Intel Xeon).", "HSE06 single point of a reference in our DFT code, 2 runs (2 to 4 atoms): 61 to 67 s each on 8 vCPUs (AMD EPYC).", "r²SCAN single point, with a search for lower states, in our DFT code, 2 runs (80 atoms): 114 to 316 s each on 8 vCPUs (AMD EPYC, Intel Xeon).", "r²SCAN single point of a reference in our DFT code, 2 runs (2 to 4 atoms): 5 to 7 s each on 8 vCPUs (AMD EPYC)."]}